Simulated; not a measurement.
{"formula": "CuZrTiO5", "space_group": "P2_12_12_1", "property": "lattice thermal conductivity", "of": {"temperature_K": 300}, "method": {"name": "the phonons' Boltzmann equation with three-phonon, four-phonon and isotope scattering but none by spins, and wave-like tunnelling between branches, on forces from r²SCAN", "program": "The DFT code, phono3py 4.13 and FourPhonon 1.3, with our own scripts for the force constants", "known_error": "In our test of r²SCAN near 300 K on 44 crystals that are bonded in three dimensions, it lay typically 13% above single crystals' measured values and 50% above polycrystals', and one in ten was off by a factor of 2. None of those was a metal or a magnet, or held hydrogen."}, "notes": ["The conductivity is a mean over directions, for the perfect lattice as it is at 0 K, whether or not that survives to this temperature.", "The force constants were fitted to the forces in 70 randomly displaced supercells, with Born charges found by perturbation theory with PBEsol+U, on the crystal as relaxed in that, with a U of 7 eV on Cu.", "The forces are those of the antiferromagnetic state that was calculated, at 0 K. Heat that the spins carry is left out, and so is their scattering of phonons. That scattering would lower the lattice's part, above all where the spins are disordered. In our test at 300 K, MnF₂, MnO and MnTe, and NiO and Fe₂O₃ with a U, came out at 0.7 to 1.4 times their measured conductivities, but Cr₂O₃ at 3.4 times.", "The strongest bonds set the cubic forces' share, which says little of a loosely held atom.", "The carriers' medians are weighted by the heat that each mode carries, and that of the free path needn't be the product of the other two. These medians follow whichever modes still carry the heat, so more scattering can raise them.", "Branches are counted from the lowest at each wavevector.", "The phonons' mesh has 165 wavevectors, and a listed mode's share of the heat is that of all its equivalent wavevectors together. The modes nearest Γ also stand for the longer waves that the mesh misses, so their shares, and those of the lowest frequencies, depend on the mesh.", "Tunnelling between branches is in the conductivity, and is left out of the shares of the heat and of the medians.", "The heat capacity and the diffusivity too are the vibrations' alone.", "Wavevectors q are in the reciprocal axes of the conventional cell.", "The remaining notes are on the crystal's structure and ground state.", "r²SCAN can choose the wrong magnetic order, or give one to a crystal that really has none."], "caution": "Some of these results are doubtful; see the notes after them.", "values": {"conductivity_W_per_m_K": 3.5, "conductivity_by_axis_W_per_m_K": {"a": 4.0, "b": 3.9, "c": 2.6}, "isotopically_pure_conductivity_W_per_m_K": 3.5, "conductivity_in_100_nm_grains_W_per_m_K": 2.7, "conductivity_by_axis_within_one_100_nm_grain_W_per_m_K": {"a": 3.1, "b": 2.9, "c": 2.1}, "frequency_below_which_heat_is_carried_in_100_nm_grains_cm-1": {"50%": 77, "90%": 323}, "percent_of_heat_by_the_lowest_three_branches_in_100_nm_grains": 45, "lattice_thermal_diffusivity_mm2_per_s": 1.2, "isochoric_heat_capacity_MJ_per_m3_K": 2.83, "heat_carriers": {"median_free_path_nm": 22, "median_speed_km_per_s": 3.3, "median_lifetime_ps": 6.8, "percent_of_heat_capacity_that_carries_half_the_heat": 0.56}, "frequency_below_which_heat_is_carried_cm-1": {"50%": 62, "90%": 260}, "percent_of_heat_by_frequency_cm-1": {"0 to 50": 41, "50 to 100": 34, "100 to 150": 7, "150 to 200": 4, "200 to 250": 3, "250 to 300": 2, "300 to 350": 2, "350 to 400": 1, "400 to 450": 1, "over 450": 4}, "percent_of_heat_by_branch": {"1": 17, "2": 34, "3": 6, "4": 9, "5": 6, "6": 3, "7 to 96": 24}, "modes_that_carry_the_most_heat": [{"branch": 2, "at": "q = (0, 1/5, 0)", "equivalent_wavevectors": 2, "frequency_cm-1": 42, "speed_km_per_s": 4.0, "lifetime_ps": 48, "percent_of_heat": 8.8}, {"branch": 2, "at": "q = (1/11, 0, 0)", "equivalent_wavevectors": 2, "frequency_cm-1": 34, "speed_km_per_s": 3.7, "lifetime_ps": 52, "percent_of_heat": 6.8}, {"branch": 2, "at": "q = (0, 1/5, 1/3)", "equivalent_wavevectors": 4, "frequency_cm-1": 48, "speed_km_per_s": 3.6, "lifetime_ps": 21, "percent_of_heat": 4.8}, {"branch": 2, "at": "q = (0, 0, 1/3)", "equivalent_wavevectors": 2, "frequency_cm-1": 26, "speed_km_per_s": 3.3, "lifetime_ps": 38, "percent_of_heat": 3.6}, {"branch": 1, "at": "q = (1/11, 0, 0)", "equivalent_wavevectors": 2, "frequency_cm-1": 30, "speed_km_per_s": 3.6, "lifetime_ps": 26, "percent_of_heat": 3.2}, {"branch": 1, "at": "q = (0, 1/5, 1/3)", "equivalent_wavevectors": 4, "frequency_cm-1": 44, "speed_km_per_s": 3.6, "lifetime_ps": 13, "percent_of_heat": 3.0}, {"branch": 4, "at": "q = (1/11, 0, 0)", "equivalent_wavevectors": 2, "frequency_cm-1": 60, "speed_km_per_s": 5.8, "lifetime_ps": 8.5, "percent_of_heat": 2.6}, {"branch": 2, "at": "q = (1/11, 1/5, 1/3)", "equivalent_wavevectors": 8, "frequency_cm-1": 53, "speed_km_per_s": 3.3, "lifetime_ps": 7.4, "percent_of_heat": 2.5}], "heat_capacity_weighted_anharmonic_linewidth_percent_of_frequency": 3.1, "cubic_forces_at_classical_thermal_displacements_percent_of_harmonic": 15, "four_phonon_percent_of_heat_carrying_phonons_scattering": 6, "tunnelling_percent_of_conductivity": 23}, "structure": {"cell": {"a": 3.591, "b": 6.725, "c": 14.679}, "sites": [["Cu", "4a", 0.0011, 0.0911, 0.2544], ["Zr", "4a", 0.0859, 0.1691, 0.9037], ["Ti", "4a", 0.1048, 0.6509, 0.9249], ["O", "4a", 0.0803, 0.3363, 0.1899], ["O", "4a", 0.0904, 0.3835, 0.016], ["O", "4a", 0.1047, 0.8488, 0.0376], ["O", "4a", 0.1152, 0.447, 0.8401], ["O", "4a", 0.1188, 0.8714, 0.851]], "relaxed_in": "r²SCAN", "starting_structure": "a measured one from the Crystallography Open Database"}, "ground_state": {"method": "r²SCAN", "program": "dft", "energy_above_hull_meV_per_atom": 28, "magnetic_order": "antiferromagnetic"}, "notes_on_the_results": {"notes": ["The conductivity would be 5% higher without four-phonon scattering, and unchanged in the relaxation-time approximation.", "Our own correction for the longest sound waves, which phono3py's mesh samples poorly, gives 16% of the conductivity.", "The grains' walls are taken to scatter every phonon. The conductivity in grains includes 0.80 W/(m K) of tunnelling, which was calculated again with the walls' scattering added to the modes' widths. The values by axis within one grain include tunnelling.", "Tunnelling isn't calculated again for the mean values without four-phonon scattering and with one isotope of each element, but is held at 0.80 W/(m K).", "By the fitted force constants, the lowest optical mode at Γ is 51 cm⁻¹, moving the atoms mostly along b, with 36% of its kinetic energy on Zr, 28% on Cu, 21% on O and 15% on Ti; and the lowest mode of the waves that double the cell, at q = (0, 0, 1/2), is 30 cm⁻¹, moving the atoms mostly along b, with 34% of its kinetic energy on Zr, 27% on O, 23% on Cu and 16% on Ti. Under 40 cm⁻¹ the fit can be off by tens of cm⁻¹, and can hide a weak instability. A mode can be low because its atoms are heavy, so these shares needn't show which atom is held most loosely.", "A separate calculation of its harmonic spectrum, by frozen waves, found no imaginary mode at its own wavevectors.", "The remaining notes are on the crystal's structure and ground state.", "Without a U, the gap in r²SCAN of a compound with moments on an open d shell can be several times too narrow."]}, "run_times": {"this_property": ["Drawing of randomly displaced supercells: 3 s on 4 vCPUs (AMD EPYC).", "r²SCAN single point, 74 runs (spin-polarised): from 29 s (96 atoms, 5 k-points) to 4.5 min (160 atoms, 16 k-points) on 16 vCPUs (AMD EPYC), summing to 1.8 h.", "PBEsol+U single point, 2 runs (32 atoms, 30 k-points, spin-polarised): 41 to 61 s each on 4 vCPUs (AMD EPYC).", "PBEsol+U single point (32 atoms, 112 k-points, spin-polarised): 51 s on 16 vCPUs (AMD EPYC).", "PBEsol+U search for the lowest filling of the orbitals (32 atoms, 8 k-points, spin-polarised, light settings): 45 s on 4 vCPUs (AMD EPYC).", "PBEsol+U relaxation (32 atoms, 30 k-points, spin-polarised, 6 steps): 39 s on 16 vCPUs (AMD EPYC).", "PBEsol+U single point with band energies, 3 runs (32 atoms, 112 k-points, spin-polarised): from 56 s (bands at 30 k-points) to 81 s (bands at 55 k-points) on 16 vCPUs (AMD EPYC), summing to 3.5 min.", "PBEsol+U DFPT permittivity and Born charges with their ground state (32 atoms, 40 k-points, further k-points of its own for the field's response, spin-polarised): 1.8 min on 16 vCPUs (AMD EPYC).", "phono3py and FourPhonon, phonon Boltzmann transport with three-phonon scattering and randomly sampled four-phonon processes, after a fit of force constants to given forces (32 atoms, 165 three-phonon q-points): 16 min on 16 vCPUs (AMD EPYC).", "Together these used 36 vCPU-hours."]}}